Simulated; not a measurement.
{"formula": "K2Mg5Pb3", "space_group": "I4/mmm", "property": "plasma frequency and Fermi velocity", "method": {"name": "r²SCAN", "program": "The DFT code and BoltzTraP2 26.3.1", "known_error": "In our tests on 28 metals, its plasma frequencies missed the measured ones by 13% in the median and were mostly too high, most of all in the magnets Fe and FeSn, at 1.7 and 2.6 times the measured."}, "notes": ["BoltzTraP2 interpolated the bands from 3553 irreducible k-points. The sums over the Fermi surface are at 300 K, without spin–orbit coupling. The plasma frequency is Drude's, unscreened. All electrons are taken to have one mean free path λ, which isn't calculated. Correlations that make electrons heavier are left out."], "structure": {"cell": {"a": 4.996, "c": 23.908}, "sites": [["K", "4e", 0, 0, 0.3021], ["Mg", "2a", 0, 0, 0], ["Mg", "8g", 0, 0.5, 0.0797], ["Pb", "2b", 0, 0, 0.5], ["Pb", "4e", 0, 0, 0.1439]], "relaxed_in": "r²SCAN", "starting_structure": "a calculated one, made by putting other elements into a structure from the Materials Project or the Crystallography Open Database and relaxing it with the learned potential PET-OMat"}, "values": {"plasma_frequency_eV": 1.82, "rms_fermi_velocity_1e5_m_per_s": 3.23, "resistivity_times_mean_free_path_1e-16_ohm_m2": 52.8, "lowest_plasma_frequency_eV": 0.45, "highest_plasma_frequency_eV": 2.21, "resistivity_times_mean_free_path_along_best_axis_1e-16_ohm_m2": 36.3, "resistivity_times_mean_free_path_along_worst_axis_1e-16_ohm_m2": 598}, "ground_state": {"method": "r²SCAN", "program": "dft", "energy_above_hull_meV_per_atom": 0, "magnetic_order": "none"}, "notes_on_the_results": {"notes": ["The plasma frequency is 2.21 eV in the ab plane and 0.45 along c, with a root mean square of 1.82. On their own k-mesh, these sums have 0.36 states per eV and atom at the Fermi level.", "The resistivity times λ is 36.3 × 10⁻¹⁶ Ω m² in the ab plane and 598 along c, with a harmonic mean of 52.8.", "The remaining notes are on the crystal's structure and ground state.", "Spin–orbit coupling takes the ground state's density of states at the Fermi level from 0.34 to 0.17 per eV per atom."]}, "run_times": {"this_property": ["r²SCAN single point with band energies (10 atoms, 144 k-points, bands at 35 k-points): 21 s on 4 vCPUs (Intel Xeon).", "r²SCAN single point with band energies, 11 runs (10 atoms, 144 k-points): from 11 s (bands at 320 k-points) to 84 s (bands at 1,777 k-points) on 16 vCPUs, summing to 6.7 min.", "BoltzTraP2, band interpolation and Boltzmann transport, 5 runs (10 atoms, 5 bands): from 5 s (87 irreducible k-points) to 15 s (1,223 irreducible k-points) on 4 vCPUs (AMD EPYC), summing to 39 s.", "BoltzTraP2, band interpolation and Boltzmann transport (10 atoms, 5 bands, 3,553 irreducible k-points): 46 s on 32 vCPUs (AMD EPYC).", "Together these used 2.3 vCPU-hours."]}}